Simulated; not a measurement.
{"formula": "C19H18O3", "space_group": "P-1", "property": "electric field gradients and quadrupole couplings", "method": {"name": "r²SCAN+rVV10", "program": "dft", "known_error": "In our tests on 74 crystals, 83 quadrupole couplings of various elements lay typically 10% from the measured ones, and within 25% four times in five, though small ones can be far off."}, "notes": ["The gradients are for atoms at rest. Vzz is the tensor's principal value of largest size. A coupling is the size of eQVzz/h, for the isotope's tabulated quadrupole moment Q (Stone, IAEA, INDC(NDS)-0833, 2021). A site's number counts its element's sites in the structure's order.", "Our tests had no ²H. Where water or a CH₃, NH₃ or NH₄ group turns, a measured coupling is an average, and can be far smaller.", "The remaining notes are on the crystal's structure and ground state.", "In a crystal of molecules, the gap in r²SCAN+rVV10 was typically 35 to 45% narrower than by G₀W₀ in our tests."], "caution": "Some of these results are doubtful; see the notes after them.", "structure": {"cell": {"a": 7.876, "b": 9.323, "c": 11.384, "alpha": 104.58, "beta": 108.99, "gamma": 102.46}, "sites": [["C", "2i", 0.0559, 0.2233, 0.1626], ["C", "2i", 0.0627, 0.3655, 0.2429], ["C", "2i", 0.0701, 0.7315, 0.4036], ["C", "2i", 0.1187, 0.2193, 0.0613], ["C", "2i", 0.1303, 0.6519, 0.2976], ["C", "2i", 0.1314, 0.5042, 0.2226], ["C", "2i", 0.1384, 0.2951, 0.6376], ["C", "2i", 0.1593, 0.8002, 0.3214], ["C", "2i", 0.1908, 0.7775, 0.548], ["C", "2i", 0.1899, 0.3557, 0.0395], ["C", "2i", 0.1967, 0.4988, 0.1199], ["C", "2i", 0.2161, 0.9236, 0.6352], ["C", "2i", 0.2299, 0.9503, 0.3067], ["C", "2i", 0.2884, 0.6829, 0.5973], ["C", "2i", 0.3376, 0.9752, 0.768], ["C", "2i", 0.3342, 0.6399, 0.0085], ["C", "2i", 0.3915, 0.3108, 0.5697], ["C", "2i", 0.4104, 0.734, 0.7304], ["C", "2i", 0.4361, 0.8805, 0.8157], ["H", "2i", -0.0004, 0.1168, 0.1786], ["H", "2i", 0.011, 0.3698, 0.3208], ["H", "2i", 0.1134, 0.1084, -0.0021], ["H", "2i", 0.1461, 1.0257, 0.3254], ["H", "2i", 0.1408, 0.9981, 0.5978], ["H", "2i", 0.2283, 0.9318, 0.2077], ["H", "2i", 0.2331, 0.3491, 0.9577], ["H", "2i", 0.2371, 0.5528, 0.9121], ["H", "2i", 0.2689, 0.569, 0.5303], ["H", "2i", 0.3772, 1.013, 0.3779], ["H", "2i", 0.3562, 0.0902, 0.8324], ["H", "2i", 0.3512, 0.7561, 0.0021], ["H", "2i", 0.4092, 0.297, 0.4772], ["H", "2i", 0.4368, 0.2263, 0.6128], ["H", "2i", 0.4711, 0.62, 0.0395], ["H", "2i", 0.4739, 0.4285, 0.6412], ["H", "2i", 0.4867, 0.6603, 0.7682], ["H", "2i", 0.4653, 0.0788, 0.0814], ["O", "2i", 0.1918, 0.2841, 0.5359], ["O", "2i", 0.2497, 0.3235, 0.7501], ["O", "2i", 0.2591, 0.6376, 0.1067]], "relaxed_in": "r²SCAN+rVV10", "starting_structure": "a measured one from the Crystallography Open Database"}, "values": {"sites": {"C1": {"Vzz_1e21_V_per_m2": 2.36, "asymmetry": 0.15}, "C2": {"Vzz_1e21_V_per_m2": 3.0, "asymmetry": 0.19}, "C3": {"Vzz_1e21_V_per_m2": -2.22, "asymmetry": 0.89}, "C4": {"Vzz_1e21_V_per_m2": 2.98, "asymmetry": 0.2}, "C5": {"Vzz_1e21_V_per_m2": -2.64, "asymmetry": 0.15}, "C6": {"Vzz_1e21_V_per_m2": -1.52, "asymmetry": 0.77}, "C7": {"Vzz_1e21_V_per_m2": -3.68, "asymmetry": 0.89}, "C8": {"Vzz_1e21_V_per_m2": -2.88, "asymmetry": 0.13}, "C9": {"Vzz_1e21_V_per_m2": 2.8, "asymmetry": 0.36}, "C10": {"Vzz_1e21_V_per_m2": 2.1, "asymmetry": 0.3}, "C11": {"Vzz_1e21_V_per_m2": -3.32, "asymmetry": 0.06}, "C12": {"Vzz_1e21_V_per_m2": 2.67, "asymmetry": 0.27}, "C13": {"Vzz_1e21_V_per_m2": 1.19, "asymmetry": 0.41}, "C14": {"Vzz_1e21_V_per_m2": 2.71, "asymmetry": 0.17}, "C15": {"Vzz_1e21_V_per_m2": 3.05, "asymmetry": 0.11}, "C16": {"Vzz_1e21_V_per_m2": 4.71, "asymmetry": 0.06}, "C17": {"Vzz_1e21_V_per_m2": 4.87, "asymmetry": 0.05}, "C18": {"Vzz_1e21_V_per_m2": 3.09, "asymmetry": 0.08}, "C19": {"Vzz_1e21_V_per_m2": 2.71, "asymmetry": 0.23}, "H1": {"Vzz_1e21_V_per_m2": 2.96, "asymmetry": 0.07, "isotope": "2H", "quadrupole_coupling_size_MHz": 0.204, "highest_NQR_line_MHz": 0.157}, "H2": {"Vzz_1e21_V_per_m2": 2.84, "asymmetry": 0.06, "isotope": "2H", "quadrupole_coupling_size_MHz": 0.196, "highest_NQR_line_MHz": 0.15}, "H3": {"Vzz_1e21_V_per_m2": 2.9, "asymmetry": 0.06, "isotope": "2H", "quadrupole_coupling_size_MHz": 0.201, "highest_NQR_line_MHz": 0.153}, "H4": {"Vzz_1e21_V_per_m2": 2.78, "asymmetry": 0.03, "isotope": "2H", "quadrupole_coupling_size_MHz": 0.192, "highest_NQR_line_MHz": 0.146}, "H5": {"Vzz_1e21_V_per_m2": 2.9, "asymmetry": 0.06, "isotope": "2H", "quadrupole_coupling_size_MHz": 0.201, "highest_NQR_line_MHz": 0.154}, "H6": {"Vzz_1e21_V_per_m2": 2.8, "asymmetry": 0.02, "isotope": "2H", "quadrupole_coupling_size_MHz": 0.193, "highest_NQR_line_MHz": 0.146}, "H7": {"Vzz_1e21_V_per_m2": 2.8, "asymmetry": 0.09, "isotope": "2H", "quadrupole_coupling_size_MHz": 0.194, "highest_NQR_line_MHz": 0.15}, "H8": {"Vzz_1e21_V_per_m2": 2.7, "asymmetry": 0.09, "isotope": "2H", "quadrupole_coupling_size_MHz": 0.186, "highest_NQR_line_MHz": 0.144}, "H9": {"Vzz_1e21_V_per_m2": 2.86, "asymmetry": 0.07, "isotope": "2H", "quadrupole_coupling_size_MHz": 0.197, "highest_NQR_line_MHz": 0.152}, "H10": {"Vzz_1e21_V_per_m2": 2.74, "asymmetry": 0.03, "isotope": "2H", "quadrupole_coupling_size_MHz": 0.19, "highest_NQR_line_MHz": 0.144}, "H11": {"Vzz_1e21_V_per_m2": 2.87, "asymmetry": 0.06, "isotope": "2H", "quadrupole_coupling_size_MHz": 0.199, "highest_NQR_line_MHz": 0.152}, "H12": {"Vzz_1e21_V_per_m2": 2.82, "asymmetry": 0.09, "isotope": "2H", "quadrupole_coupling_size_MHz": 0.195, "highest_NQR_line_MHz": 0.15}, "H13": {"Vzz_1e21_V_per_m2": 2.77, "asymmetry": 0.08, "isotope": "2H", "quadrupole_coupling_size_MHz": 0.192, "highest_NQR_line_MHz": 0.148}, "H14": {"Vzz_1e21_V_per_m2": 2.73, "asymmetry": 0.09, "isotope": "2H", "quadrupole_coupling_size_MHz": 0.188, "highest_NQR_line_MHz": 0.146}, "H15": {"Vzz_1e21_V_per_m2": 2.7, "asymmetry": 0.07, "isotope": "2H", "quadrupole_coupling_size_MHz": 0.187, "highest_NQR_line_MHz": 0.144}, "H16": {"Vzz_1e21_V_per_m2": 2.76, "asymmetry": 0.09, "isotope": "2H", "quadrupole_coupling_size_MHz": 0.191, "highest_NQR_line_MHz": 0.148}, "H17": {"Vzz_1e21_V_per_m2": 2.85, "asymmetry": 0.07, "isotope": "2H", "quadrupole_coupling_size_MHz": 0.197, "highest_NQR_line_MHz": 0.151}, "H18": {"Vzz_1e21_V_per_m2": 2.9, "asymmetry": 0.06, "isotope": "2H", "quadrupole_coupling_size_MHz": 0.2, "highest_NQR_line_MHz": 0.153}, "O1": {"Vzz_1e21_V_per_m2": 15.6, "asymmetry": 0.35, "Vzz_axis": "at 35° to its shortest bond (to C)", "isotope": "17O", "quadrupole_coupling_size_MHz": 9.65, "highest_NQR_line_MHz": 2.83}, "O2": {"Vzz_1e21_V_per_m2": -14.3, "asymmetry": 0.07, "Vzz_axis": "at 90° to its shortest bond (to C)", "isotope": "17O", "quadrupole_coupling_size_MHz": 8.85, "highest_NQR_line_MHz": 2.65}, "O3": {"Vzz_1e21_V_per_m2": 17.2, "asymmetry": 0.62, "Vzz_axis": "at 30° to its shortest bond (to C)", "isotope": "17O", "quadrupole_coupling_size_MHz": 10.7, "highest_NQR_line_MHz": 3.0}}}, "ground_state": {"method": "r²SCAN+rVV10", "program": "dft", "energy_above_hull_meV_per_atom": 230, "magnetic_order": "none"}, "notes_on_the_results": {"notes": ["By Löwdin's projections, O1's p orbital along the axis of Vzz holds 1.27 electrons, and the two across it 1.71 each on average; O2's p orbital along the axis of Vzz holds 1.81 electrons, and the two across it 1.49 each on average; O3's p orbital along the axis of Vzz holds 1.25 electrons, and the two across it 1.72 each on average. These counts move charge from anions to cations, so they compare only between sites with like neighbours, and to about 0.03 electron. In our tests such counts followed large changes of a gradient, but not always those of about 10%.", "Where the asymmetry is near 1, Vzz's sign and axis say little.", "The remaining notes are on the crystal's structure and ground state.", "Its volume ends 5% smaller than in the measured structure from which it began. The calculation leaves out thermal and zero-point expansion."]}, "run_times": {"this_property": ["r²SCAN+rVV10 single point with electric field gradients (80 atoms, 60 k-points): 24 s on 16 vCPUs (AMD EPYC).", "r²SCAN+rVV10 single point (80 atoms, 60 k-points): 49 s on 16 vCPUs (AMD EPYC).", "Together these used 19 vCPU-minutes."]}}